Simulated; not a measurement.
{"formula": "Na2SO3", "space_group": "P-3", "property": "relaxed structure and ground state", "method": {"name": "r²SCAN", "program": "VASP 6.6.1", "in_general": "The crystal is relaxed with density functional theory in VASP, a plane-wave PAW code, using r²SCAN, a meta-GGA functional, with spin. DFT starts from a learned potential's guess (PET-MAD or PET-OMat) where that lies near the starting structure, and from the starting structure too where the guess goes far. A few collinear magnetic orders are tried wherever a moment survives, and the relaxation keeps the starting symmetry unless such an order lowers it. All this is at 0 K, for perfectly ordered crystals, without zero-point energy, spin–orbit coupling, a Hubbard U or long-range dispersion forces. VASP gives the energies, forces and stresses, and our own optimiser moves the atoms and the cell, with the stress corrected for the finite cutoff."}, "values": {"volume_Å3_per_atom": 12.88, "density_g_per_cm3": 2.71, "formation_energy_eV_per_atom": -1.825, "cohesive_energy_eV_per_atom": 4.08, "band_gap_eV": 5.44, "least_direct_gap_eV": 5.73, "magnetic_order": "none"}, "structure": {"cell": {"a": 5.44, "c": 6.029}, "sites": [["Na", "1a", 0, 0, 0], ["Na", "1b", 0, 0, 0.5], ["Na", "2d", "1/3", "2/3", 0.1607], ["S", "2d", "1/3", "2/3", 0.6636], ["O", "6g", 0.1213, 0.3808, 0.7667]], "relaxed_in": "r²SCAN", "starting_structure": "a calculated one from the Materials Project", "before_relaxation": {"space_group": "P-3", "cell": {"a": 5.523, "c": 6.199}, "sites": [["Na", "1a", 0, 0, 0], ["Na", "1b", 0, 0, 0.5], ["Na", "2d", "1/3", "2/3", 0.1659], ["S", "2d", "1/3", "2/3", 0.6649], ["O", "6g", 0.1208, 0.3823, 0.7652]]}}, "notes_on_the_results": {"notes": ["Relaxed Na₂SO₃: space group P-3, 12 atoms in the primitive cell, 12.88 Å³ per atom, 2.71 g/cm³", "Neighbours: Na1 has 6 O at 2.31 Å [NaO₆ octahedron, angles 87 to 93°]. Na2 has 6 O at 2.44 Å [NaO₆ octahedron, angles 81 to 99°]. Na3 has 6 O (3 at 2.39 and 3 at 2.76 Å) and 2 S at 3.00 and 3.03 Å [3 more O at 3.13 Å]. S has 3 O at 1.53 Å and 2 Na at 3.00 and 3.03 Å. O has 1 S at 1.53 Å and 4 Na (3 at 2.31 to 2.44 and 1 at 2.76 Å). The shortest Na–Na distance is 3.01 Å.", "Formation energy: −1.825 eV per atom, from bcc Na (space group Im-3m), orthorhombic S₈ (space group Fddd) and O₂ molecules.", "Cohesive energy: 4.08 eV per atom, from free atoms. The elements' own are Na 1.08, S 2.93, O 2.81.", "Magnetism: no moments survive from a start with parallel spins.", "Band gap (r²SCAN): 5.44 eV, indirect, from A to a point near k = (0.33, 0.33, 0.13). The least direct gap is 5.73 eV, at a point near k = (0.29, 0.3, 0.15). Here k is in the reciprocal axes of the conventional cell."]}, "run_times": {"this_calculation": ["VASP, r²SCAN single point, 2 runs (12 atoms): 87 s (36 k-points, spin-polarised, light settings) and 2.6 min (150 k-points) on 4 vCPUs (AMD EPYC).", "The learned potential PET-OMat, finite-difference Hessian to precondition DFT's relaxation (12 atoms): 13 s on 4 vCPUs (AMD EPYC).", "VASP, r²SCAN relaxation (12 atoms, 36 k-points, 3 steps): 1.7 min on 16 vCPUs (Intel Xeon).", "VASP, r²SCAN single point with band energies, 2 runs (12 atoms, 72 k-points): 83 s (bands at 30 k-points) and 3.4 min (bands at 159 k-points) on 16 vCPUs (AMD EPYC).", "Together these used 2.0 vCPU-hours."]}}